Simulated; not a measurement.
{"formula": "BaNi2P4", "space_group": "Immm", "property": "shifts of the vibrations at Γ with pressure", "method": {"name": "harmonic modes at Γ, from force constants by perturbation theory in r²SCAN, in cells with 2% less and more volume, with the shape and atoms relaxed", "program": "The DFT code, with our own scripts for the modes and their slopes", "known_error": "In our only test on a metal, Sb, the slope was nearly twice the measured one, while in 14 insulators without moments, half of 62 measured slopes, all under 10 cm⁻¹ per GPa, were met within 0.4."}, "notes": ["A Grüneisen parameter is −d ln ν/d ln V, and a slope is that times the frequency over the bulk modulus, both at zero pressure and 0 K.", "In our tests, two codes' Grüneisen parameters differed by up to 0.15 for lines above 170 cm⁻¹, and mostly by up to 0.4 for those from 90 to 150, and none under 90 was compared. For a line near 90 cm⁻¹ that pressure softens fast, they were −5.9 and −4.4.", "In our tests on 20 non-magnetic metals in r²SCAN, 1.5 times the k-points along each axis changed the highest line's Grüneisen parameter by 3% or less in 18, and by 10 and 14% in the other two.", "The k-points can move a metal's low modes far: in our tests a denser mesh raised one by half in one metal, and made a large imaginary one real in another."], "caution": "Some of these results are doubtful; see the notes after them.", "structure": {"cell": {"a": 5.805, "b": 6.389, "c": 6.623}, "sites": [["Ba", "2a", 0, 0, 0], ["Ni", "4f", 0.2301, 0.5, 0], ["P", "4h", 0, 0.2495, 0.5], ["P", "4j", 0.5, 0, 0.239]], "relaxed_in": "r²SCAN", "starting_structure": "a calculated one from the Materials Project"}, "values": {"highest_mode_slope_cm-1_per_GPa": 8.1, "highest_mode_gruneisen_parameter": 1.89, "least_gruneisen_parameter_of_modes_from_50_cm-1": -0.43, "modes": [{"frequency_cm-1": 85, "symmetry": "B1u", "allowed_in": "infrared", "gruneisen_parameter": 2.3, "slope_cm-1_per_GPa": 1.8, "kinetic_energy_and_motion": "Ba 64%, Ni 19%, P 17%"}, {"frequency_cm-1": 106, "symmetry": "B2u", "allowed_in": "infrared", "gruneisen_parameter": 2.0, "slope_cm-1_per_GPa": 2.0, "kinetic_energy_and_motion": "Ba 64%, P 19%, Ni 17%"}, {"frequency_cm-1": 140, "symmetry": "B3u", "allowed_in": "infrared", "gruneisen_parameter": 2.2, "slope_cm-1_per_GPa": 2.8, "kinetic_energy_and_motion": "Ba 62%, Ni 29%"}, {"frequency_cm-1": 150, "symmetry": "Ag", "allowed_in": "Raman", "gruneisen_parameter": 0.8, "slope_cm-1_per_GPa": 1.1, "kinetic_energy_and_motion": "Ni 81%, P 19%"}, {"frequency_cm-1": 161, "symmetry": "B1g", "allowed_in": "Raman", "gruneisen_parameter": 0.6, "slope_cm-1_per_GPa": 0.9, "kinetic_energy_and_motion": "Ni 83%, P 17%"}, {"frequency_cm-1": 171, "symmetry": "B3g", "allowed_in": "Raman", "gruneisen_parameter": -0.43, "slope_cm-1_per_GPa": -0.7, "kinetic_energy_and_motion": "P 100%"}, {"frequency_cm-1": 171, "symmetry": "B2g", "allowed_in": "Raman", "gruneisen_parameter": 0.48, "slope_cm-1_per_GPa": 0.8, "kinetic_energy_and_motion": "Ni 70%, P 30%"}, {"frequency_cm-1": 261, "symmetry": "B2u", "allowed_in": "infrared", "gruneisen_parameter": 2.07, "slope_cm-1_per_GPa": 5.0, "kinetic_energy_and_motion": "Ni 52%, P 48%; stretches Ni–P"}, {"frequency_cm-1": 287, "symmetry": "B1g", "allowed_in": "Raman", "gruneisen_parameter": 2.05, "slope_cm-1_per_GPa": 5.5, "kinetic_energy_and_motion": "P 83%, Ni 17%; stretches Ni–P"}, {"frequency_cm-1": 293, "symmetry": "B2g", "allowed_in": "Raman", "gruneisen_parameter": 1.76, "slope_cm-1_per_GPa": 4.8, "kinetic_energy_and_motion": "P 70%, Ni 30%; stretches Ni–P"}, {"frequency_cm-1": 298, "symmetry": "B3u", "allowed_in": "infrared", "gruneisen_parameter": 2.11, "slope_cm-1_per_GPa": 5.8, "kinetic_energy_and_motion": "P 58%, Ni 40%; stretches Ni–P"}, {"frequency_cm-1": 306, "symmetry": "B1u", "allowed_in": "infrared", "gruneisen_parameter": 1.33, "slope_cm-1_per_GPa": 3.8, "kinetic_energy_and_motion": "P 53%, Ni 47%; stretches Ni–P"}, {"frequency_cm-1": 343, "symmetry": "B3g", "allowed_in": "Raman", "gruneisen_parameter": 2.13, "slope_cm-1_per_GPa": 6.8, "kinetic_energy_and_motion": "P 100%; stretches P–P"}, {"frequency_cm-1": 344, "symmetry": "B3u", "allowed_in": "infrared", "gruneisen_parameter": 0.95, "slope_cm-1_per_GPa": 3.0, "kinetic_energy_and_motion": "P 100%; stretches Ni–P"}, {"frequency_cm-1": 367, "symmetry": "Ag", "allowed_in": "Raman", "gruneisen_parameter": 1.82, "slope_cm-1_per_GPa": 6.2, "kinetic_energy_and_motion": "P 81%, Ni 19%; stretches Ni–P"}, {"frequency_cm-1": 398, "symmetry": "B2u", "allowed_in": "infrared", "gruneisen_parameter": 1.8, "slope_cm-1_per_GPa": 6.7, "kinetic_energy_and_motion": "P 100%; stretches P–P"}, {"frequency_cm-1": 420, "symmetry": "B1u", "allowed_in": "infrared", "gruneisen_parameter": 1.91, "slope_cm-1_per_GPa": 7.5, "kinetic_energy_and_motion": "P 98%; stretches P–P and Ni–P"}, {"frequency_cm-1": 459, "symmetry": "Ag", "allowed_in": "Raman", "gruneisen_parameter": 1.89, "slope_cm-1_per_GPa": 8.1, "kinetic_energy_and_motion": "P 100%; stretches P–P and Ni–P"}], "bulk_modulus_GPa": 107, "percent_change_of_axes_for_1_percent_of_volume": {"a": 0.37, "b": 0.32, "c": 0.31}}, "ground_state": {"method": "r²SCAN", "program": "dft", "energy_above_hull_meV_per_atom": 0, "magnetic_order": "none"}, "notes_on_the_results": {"notes": ["If it's really a metal, free electrons largely hide the infrared lines.", "A separate calculation of its harmonic spectrum, by frozen waves, found no imaginary mode at its own wavevectors."]}, "run_times": {"this_property": ["r²SCAN relaxation in a fixed cell, 8 runs (7 atoms, 9×9×9 k-mesh): from 7 s (1 step) to 12 s (3 steps) on 16 vCPUs (AMD EPYC), summing to 76 s.", "r²SCAN DFPT Γ-point phonons with their ground state, 3 runs (7 atoms, 9×9×9 k-mesh): 5.2 to 6.8 min each on 16 vCPUs, summing to 17 min.", "Together these used 4.9 vCPU-hours."]}}